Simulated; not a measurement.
{"formula": "MgTiO3", "space_group": "R-3", "property": "core-level binding energy in X-ray photoemission", "of": {"line": "O 1s"}, "method": {"name": "HSE06 without the valence electrons' spin–orbit coupling, with a core electron taken out of one atom in a supercell of 80 atoms, and the valence electrons relaxed (ΔSCF)", "program": "dft", "known_error": "In our tests without moments, this calculation in HSE06 missed 25 measured lines of B to Ti by 0.45 eV on average, mostly on the low side."}, "notes": ["The hole leaves the supercell charged. The DFT code adds 0.50 eV for its periodic images, with the electrons' permittivity of 3.6 to 4.8 that it gives in r²SCAN.", "Counted from the valence band's top, an energy tells as much of that top as of the atom's charge, and a spectrum that is counted from the Fermi level would lie higher.", "The energies are the calculation's own, with no measured line to set their scale. In the supercell, the DFT code's search for a lower state of the electrons was off. Satellites, vibrations and surfaces are left out.", "The remaining notes are on the crystal's structure and ground state.", "In a wide-gap oxide of Ti, V, Nb, Ta, Mo or W, the gap in r²SCAN is typically 0 to 15% below the measured edge of absorption, by our tests."], "values": {"binding_energy_from_the_valence_band_top_eV": 526.13, "counted_from": "the valence band's top"}, "structure": {"cell": {"a": 5.054, "c": 13.879}, "sites": [["Mg", "6c", 0, 0, 0.1454], ["Ti", "6c", 0, 0, 0.356], ["O", "18f", 0.0177, 0.3717, 0.92]], "relaxed_in": "r²SCAN", "starting_structure": "a measured one from the Crystallography Open Database"}, "ground_state": {"method": "r²SCAN", "program": "dft", "energy_above_hull_meV_per_atom": 0, "magnetic_order": "none"}, "notes_on_the_results": {"notes": ["The same calculation in plain r²SCAN gives 527.52 eV. Part of that difference is the core's own, and alike in all of the element's crystals."]}, "run_times": {"this_property": ["HSE06 single point (10 atoms, 72 k-points): 9 s on 16 vCPUs (AMD EPYC).", "r²SCAN DFPT permittivity and Born charges with their ground state (10 atoms, 98 k-points, 98-point k-mesh for the density and further k-points of its own for the field's response): 7 s on 16 vCPUs (AMD EPYC).", "pydefect, image-charge correction: 2 s on 4 vCPUs (Intel Xeon).", "HSE06 ΔSCF core-level binding energy from a ground state and a spin-polarised core-hole run (80 atoms, 9 k-points): 17 min on 32 vCPUs (AMD EPYC).", "r²SCAN single point (10 atoms, 72 k-points): 5 s on 4 vCPUs (AMD EPYC).", "r²SCAN ΔSCF core-level binding energy from a ground state and a spin-polarised core-hole run (80 atoms, 9 k-points): 1.7 min on 16 vCPUs (AMD EPYC).", "Together these used 9.5 vCPU-hours."]}}